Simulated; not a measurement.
{"formula": "YScNi10", "space_group": "Pmmm", "property": "magnetic moments under pressure", "method": {"name": "r²SCAN, from cells of slightly less and more volume with the shape and atoms relaxed, at 0 K", "program": "dft", "known_error": "In our tests of r²SCAN on three strongly magnetic metals, the net moment's fall with pressure was within 12% of the measured one in two of them, but three times too small in YFe₂, and in 29 crystals whose d ln m/d ln V was 1 or more, another meta-GGA found no magnetic order in half, and typically differed by a factor of two in the rest."}, "notes": ["The remaining notes are on the crystal's structure and ground state.", "r²SCAN can give a metal moments that are too large, or that the real one lacks, and can choose the wrong order."], "structure": {"cell": {"a": 3.916, "b": 4.77, "c": 8.27}, "sites": [["Y", "1a", 0, 0, 0], ["Sc", "1g", 0, 0.5, 0.5], ["Ni", "1d", 0.5, 0, 0.5], ["Ni", "1f", 0.5, 0.5, 0], ["Ni", "2q", 0, 0, 0.3402], ["Ni", "2r", 0, 0.5, 0.1753], ["Ni", "4v", 0.5, 0.2516, 0.2541]], "relaxed_in": "r²SCAN", "starting_structure": "a calculated one from the Alexandria database"}, "values": {"log_moment_slope_with_log_volume": 1.39, "hydrostatic_bulk_modulus_GPa": 170}, "ground_state": {"method": "r²SCAN", "program": "dft", "energy_above_hull_meV_per_atom": 8, "magnetic_order": "ferromagnetic"}, "notes_on_the_results": {"notes": ["With 2% less and more volume (steps of 0.02 in ln V), and the shape and atoms relaxed, in the same magnetic order, the pressure changes by +3.55 and −3.23 GPa, which is a bulk modulus of 170 GPa. Each 1% of volume changes a by 0.28%, b by 0.36% and c by 0.36%.", "The integral of the spin density's size, which is 0.47 μB per atom, changes by −2.74% when squeezed and by +2.80% when stretched, so d ln m/d ln V is 1.39. The net moment changes by −0.082 and +0.083 μB per formula unit."]}, "run_times": {"this_property": ["r²SCAN relaxation in a fixed cell, 6 runs (12 atoms, 576 k-points, spin-polarised): from 14 s (1 step) to 1.9 min (3 steps) on 16 vCPUs, summing to 5.5 min."]}}